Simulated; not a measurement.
{"formula": "V3Ga", "space_group": "Pm-3n", "property": "relaxed structure and ground state", "method": {"name": "LAK", "program": "VASP 6.6.1", "in_general": "The crystal is relaxed with density functional theory in VASP, a plane-wave PAW code, using LAK, a meta-GGA functional, with spin. DFT starts from a learned potential's guess (PET-MAD or PET-OMat) where that lies near the starting structure, and from the starting structure too where the guess goes far. A few collinear magnetic orders are tried wherever a moment survives, and the relaxation keeps the starting symmetry unless such an order lowers it. All this is at 0 K, for perfectly ordered crystals, without zero-point energy, spin–orbit coupling, a Hubbard U or long-range dispersion forces. VASP gives the energies, forces and stresses, and our own optimiser moves the atoms and the cell, with the stress corrected for the finite cutoff."}, "values": {"volume_Å3_per_atom": 14.75, "density_g_per_cm3": 6.26, "formation_energy_eV_per_atom": -0.242, "band_gap_eV": 0.0, "magnetic_order": "antiferromagnetic", "net_spin_moment_μB_per_formula_unit": 0.0, "largest_atomic_spin_moment_μB": 1.44}, "structure": {"cell": {"a": 4.905}, "sites": [["V", "6c", 0.25, 0, 0.5], ["Ga", "2a", 0, 0, 0]], "relaxed_in": "LAK", "starting_structure": "a calculated one from the Materials Project", "before_relaxation": {"space_group": "Pm-3n", "cell": {"a": 4.764}, "sites": [["V", "6c", 0.25, 0, 0.5], ["Ga", "2a", 0, 0, 0]]}}, "notes_on_the_results": {"notes": ["Relaxed V₃Ga: space group Pm-3n, 8 atoms in the primitive cell, 14.75 Å³ per atom, 6.26 g/cm³", "Neighbours: V has 10 V (2 at 2.45 and 8 at 3.00 Å) and 4 Ga at 2.74 Å. Ga has 12 V at 2.74 Å [icosahedron].", "Formation energy: −0.242 eV per atom, from bcc V (space group Im-3m, antiferromagnetic in LAK, unlike the real metal) and α-Ga (space group Cmce).", "Magnetism: antiferromagnetic, with no net moment. Spins are opposed in all of the V–V pairs at 2.45 Å and in half at 3.00 Å. The spins form alternating (111) layers, 1.4 Å apart. The moments within atomic spheres, whose radii are about 0.4 of each atom's shortest bond and so grow with it, are V ±1.44 μB.", "This is the lowest state found from 19 collinear starts. On one structure close to the final one, rougher runs with fewer k-points give the states these energies in meV per V, by the share of V–V pairs that are opposed: this order (all at 2.45 Å and half at 3.00 Å), −108; 1/3 at 2.45 Å and 2/3 at 3.00 Å, −46; half at 2.45 Å and half at 3.00 Å (1.0 μB on V), −22; parallel (0.8 μB on only 2/3 of the V), −4.2; parallel (0.5 μB on V), 0. With each relaxed and with the full k-points, this state lies 98 meV per V below parallel spins. The list leaves out further states, from +13.2 up.", "This order strains the crystal by up to 0.4% and shifts atoms by up to 0.05 Å, which is averaged out in the structure above.", "Band gap (LAK): none, so it is a metal. The density of states at the Fermi level, averaged over about 0.1 eV, is 0.47 per eV per atom."]}, "run_times": {"this_calculation": ["VASP, LAK single point, 17 runs: from 2.2 min (8 atoms, 54 k-points, spin-polarised, light settings) to 1.9 h (8 atoms, 256 k-points, spin-polarised, light settings) on 4 vCPUs, summing to 5.0 h.", "VASP, LAK single point, 7 runs (spin-polarised): from 4.6 min (8 atoms, 500 k-points) to 25 min (16 atoms, 128 k-points, light settings) on 16 vCPUs (AMD EPYC), summing to 1.8 h.", "The learned potential PET-OMat, finite-difference Hessian to precondition DFT's relaxation, 4 runs: from 7 s (8 atoms) to 12 s (16 atoms) on 4 vCPUs, summing to 41 s.", "VASP, LAK relaxation, 4 runs (spin-polarised): from 6.5 min (8 atoms, 256 k-points, 3 steps) to 2.2 h (16 atoms, 90 k-points, 7 steps) on 16 vCPUs (AMD EPYC), summing to 2.8 h.", "VASP, LAK single point with band energies (8 atoms, 500 k-points, bands at 125 k-points, spin-polarised): 7.7 min on 16 vCPUs (AMD EPYC).", "Together these used 95 vCPU-hours."]}}